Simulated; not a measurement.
{"step": "SiH3CH3* → CH3* + SiH3*", "face": "hexagonal MoSi₂(10-11)", "about": "Part of a network of reactions for the thermal atomic layer deposition of MoSi2 on itself. The slab was cut from the crystal at rev-vdW-DF2's lattice (a = 4.612, c = 6.600 Å), and is 6.8 Å thick, with its lowest 45% of atoms held and Si outermost. In rev-vdW-DF2 it had the lowest surface energy, by only 0.7%, of 24 endings of 6 low-index faces that aren't polar, each in its smallest cell, at chemical potentials midway between those of the film's equilibria with its two neighbouring solids. In rev-vdW-DF2's tests of this slab with Cl, CO and an adatom, a finer k-mesh than the energies' moved an energy of adsorption by up to 0.02 eV (1.5%), a wider cell (where the site was the same) by 0.02 eV (1.3%), and more held layers by 0.03 eV (2.0%), where the percentages are of those energies' mean size. The solid MoSi2 of a cycle's reactions is the usual form, against which this one's static energy is +0.028 eV an atom in rev-vdW-DF2. The film is taken to be this form of the crystal, though it may grow in another, or be amorphous.", "method": "Plane-wave PAW DFT in our DFT code. rev-vdW-DF2 made the structures and vibrations, from starts that learned potentials proposed, and r²SCAN+rVV10, optB88-vdW and RPBE are single points on those structures. optB88-vdW is close kin to rev-vdW-DF2, so their agreement shows little, and RPBE has no dispersion, so it binds large fragments too weakly. A star marks what is adsorbed. Each fragment is alone in its cell on a clean face, where a film that grows is crowded and rough. Energies are electronic, with no zero-point energy unless they say so. The slab is Mo18Si42, with its lowest 27 atoms held, in a cell of 1.07 nm² by 25 Å, with a dipole correction. Its k-mesh is 2×2 shifted for structures and 3×3 for energies, which are extrapolated from a Gaussian smearing of 0.2 eV. Each energy had a search for lower electronic states. rev-vdW-DF2's also tested for a magnet, and the other methods have spin only where it found one. Wavenumbers are with the slab held still, so by the reduced mass the stretch of a bond to one of its atoms is too low, by up to about half where that atom is much the lighter. Reactants and products are each at their lowest found, and apart, from runs that aren't among those timed here. For a metal complex that any cycle doses, a whole silane, H2, O2, O3 and N2O, that is only among the forms in which it lands from the gas. Free molecules and solids were relaxed in rev-vdW-DF2 too, in cells and meshes of their own, and each method has one cutoff for them and the slab. Atoms count as bonded within 1.22 times the sum of their covalent radii plus 0.1 Å, and hollows of different stacking aren't told apart.", "search": "The learned potential PET-MAD began 18 scans and 40 guesses with the bonds half made, and refined the lowest, which it also tried at 24 other places. Another learned potential climbed from 32 copies of the lowest tops. DFT tried 4 of the lowest paths, and a lower one may exist. Moves between sites and conformers are taken to be faster than the step. One calculator jumped between all these structures, which is the likely cause of any warning on its trajectory's energy.", "known_errors": ["Against 15 barriers of small molecules on Ru, Rh, Ir and NiAl, derived from measurements (three are those of functionals that match molecular beams, one of them RPBE), the mean absolute error was 0.41 eV (46% of the mean size) in rev-vdW-DF2, 0.50 (55%) in r²SCAN+rVV10, 0.35 (39%) in optB88-vdW and 0.16 (18%) in RPBE. On average rev-vdW-DF2 put the 7 from the gas 0.56 eV (77%) too low, the 5 splittings on the surface 0.29 eV (31%) too low and the 3 recombinations 0.28 eV (22%) too high. In rev-vdW-DF2, 29 differences between them of over 0.2 eV (0.87 on average) were 58% off, and 86% had the right sign. So rev-vdW-DF2 missed our pass mark (0.2 eV and 25%, with differences under 50% off and 85% right in sign). RPBE met it. Trends between faces are barely tested. No measured case had a halogen, a precursor or a large ligand, or was on Mo or a silicide.", "A random 162 steps were searched again on PET-MAD alone, about three times as hard and from another seed. In rev-vdW-DF2 its top was over 0.1 eV lower (about 14% of a typical barrier) in 24, and that much higher in 11. Only 10 of the lower ones were converged saddles that lead to the products, and those were at most 0.5 eV lower.", "As a test of the program alone, VASP made r²SCAN+rVV10 single points on the same structures for 1099 steps of smaller fragments without spin. Its barriers differed from our DFT code's by a mean 0.004 eV (0.6% of their mean size), and by at most 0.03."], "outcome": "The top is a saddle that was converged on DFT's forces, with a negative curvature along its mode. DFT relaxations from its two sides gave the structures before and after it. Those could stop at 0.05 eV/Å, so either may be a shelf and no true minimum.", "top_above_the_reactants_eV": {"rev-vdW-DF2": 1.69, "r²SCAN+rVV10": 1.64, "optB88-vdW": 1.84, "RPBE": 1.93, "range": "0.29 eV, 16% of their mean size (0.20 eV without RPBE)"}, "top_above_the_free_molecule_eV": {"rev-vdW-DF2": 1.36, "r²SCAN+rVV10": 1.32, "optB88-vdW": 1.44, "RPBE": 2.08, "range": "0.76 eV, 49% of their mean size (0.12 eV without RPBE)", "signs": "agree"}, "reaction_energy_eV": {"rev-vdW-DF2": -0.73, "r²SCAN+rVV10": -0.97, "optB88-vdW": -0.57, "RPBE": -0.42, "range": "0.55 eV, 82% of their mean size (0.40 eV without RPBE)", "signs": "agree"}, "rates": {"about": "By transition-state theory, at kT/h over the highest in free energy of the top and the two sides, with no tunnelling, diffusion or count of equivalent paths. Where two fragments meet, a constant is per site, and is to be multiplied by both coverages. The adsorbate's atoms vibrate harmonically on a rigid slab, with imaginary modes and those under 50 cm⁻¹ raised to that, which understates the entropy of what is loosely bound.", "°C": [200, 300, 400], "forward": {"rev-vdW-DF2_zero_point_change_to_the_top_eV": -0.05, "rev-vdW-DF2_prefactor_over_the_top_at_300_°C_per_s": "1.6e+11", "log10_rate_constant_per_s": {"rev-vdW-DF2": [-6.3, -3.3, -1.1], "r²SCAN+rVV10": [-5.8, -2.8, -0.7], "optB88-vdW": [-7.9, -4.5, -2.2], "RPBE": [-8.8, -5.3, -2.9], "range": [3.0, 2.5, 2.2], "range_without_RPBE": [2.1, 1.7, 1.5]}}, "backward": {"rev-vdW-DF2_zero_point_change_to_the_top_eV": -0.01, "rev-vdW-DF2_prefactor_over_the_top_at_300_°C_per_s": "7.5e+12", "log10_rate_constant_per_s": {"rev-vdW-DF2": [-12.8, -8.3, -5.2], "r²SCAN+rVV10": [-14.8, -10.0, -6.6], "optB88-vdW": [-12.7, -8.2, -5.1], "RPBE": [-12.1, -7.7, -4.6], "range": [2.7, 2.3, 2.0], "range_without_RPBE": [2.1, 1.8, 1.5]}}, "from_the_gas": {"about": "Of an ideal gas that is trapped at every collision, and then either leaves or takes this step, on 15 sites a nm².", "collisions_per_site_and_s_at_10_Pa": [12000.0, 11000.0, 10000.0], "log10_chance_per_collision": {"rev-vdW-DF2": [-18.0, -15.4, -13.5], "r²SCAN+rVV10": [-17.5, -15.0, -13.2], "optB88-vdW": [-18.9, -16.1, -14.1], "RPBE": [-25.6, -21.7, -18.8], "range": [8.1, 6.7, 5.6], "range_without_RPBE": [1.4, 1.1, 0.9]}}}, "in_rev-vdW-DF2": {"apart": {"SiH3CH3*": "no bond to the slab", "CH3*": "C to 1 Si", "SiH3*": "Si to 1 Mo and 1 Si; H to 1 Mo"}, "along_the_path": {"before": {"eV_against_the_top_on_the_structures_mesh": -1.69, "parting_C1–Si5_Å": 1.88, "bonded": "no bond to the slab"}, "top": {"eV_against_the_top_on_the_structures_mesh": 0.0, "parting_C1–Si5_Å": 2.15, "bonded": "C to 1 Si; Si to 1 Si"}, "after": {"eV_against_the_top_on_the_structures_mesh": -2.07, "parting_C1–Si5_Å": 3.5, "bonded": "C to 1 Si; Si to 1 Si"}}, "at_the_top": {"bonds_to_the_slab_Å": {"C1–Si(s)": [2.17], "Si5–Si(s)": [2.6]}, "own_bonds_Å": {"C1–H2": 1.1, "C1–H3": 1.1, "C1–H4": 1.12, "C1–Si5": 2.15, "Si5–H6": 1.49, "Si5–H7": 1.5, "Si5–H8": 1.5}, "bader_charge_e": -0.12, "bader_charges_e": {"C1": -0.8, "H2": 0.07, "H3": 0.06, "H4": 0.08, "Si5": 2.39, "H6": -0.64, "H7": -0.65, "H8": -0.63}, "work_function_eV": {"clean": 5.07, "with_it": 4.39}, "largest_move_of_a_slab_atom_Å": 0.43, "wavenumbers_cm-1": "359i 66 99 121 183 197 285 334 528 581 656 689 834 890 969 1194 1339 1344 2032 2116 2169 2689 2939 3039", "structure_Å": "C1 0.00 0.00 1.86; H2 -0.84 0.18 2.55; H3 0.85 -0.47 2.36; H4 -0.41 -0.79 1.19; Si5 0.58 2.04 2.26; H6 -0.72 2.75 2.40; H7 1.01 1.57 3.61; H8 1.69 2.91 1.76; Si(s) 0.21 0.96 -0.08"}}, "notes": ["SiH3CH3* is taken as it lands from the gas, with no full bond from its Si to the slab. A form with one may be much lower, and may be the one in which it lands on another face.", "In RPBE the reactant lies above the free molecule at this structure, so that method's rates here mean little."], "run_times": ["a search for a fragment's poses with the learned potential PET-MAD (68 atoms): 235 s on 16 vCPUs (AMD EPYC).", "a search for a step's saddles with the learned potential PET-MAD (68 atoms): 2,369 s on 16 vCPUs (Intel Xeon).", "rev-vdW-DF2 search for a saddle and its ends in our DFT code, with the learned potential PET-MAD choosing the steps, 2 runs (68 atoms): 473 to 581 s each on 16 vCPUs (AMD EPYC).", "rev-vdW-DF2 relaxation of a slab in our DFT code (60 atoms): 35 s on 16 vCPUs (Intel Xeon).", "rev-vdW-DF2 single point on a slab in our DFT code, with a search for lower electronic states, 3 runs (60 to 68 atoms): 21 to 159 s each on 16 vCPUs (AMD EPYC, Intel Xeon).", "r²SCAN+rVV10 single point on a slab in our DFT code, with a search for lower electronic states, 2 runs (60 to 68 atoms): 94 to 136 s each on 16 vCPUs (Intel Xeon).", "optB88-vdW single point on a slab in our DFT code, with a search for lower electronic states, 2 runs (60 to 68 atoms): 38 to 45 s each on 16 vCPUs (Intel Xeon).", "RPBE single point on a slab in our DFT code, with a search for lower electronic states, 2 runs (60 to 68 atoms): 18 to 33 s each on 16 vCPUs (AMD EPYC, Intel Xeon).", "searches for saddles and their ends with a learned potential, and not DFT (68 atoms): 27 s on one shared H100.", "rev-vdW-DF2 force constants of an adsorbate by finite differences in our DFT code, 2 runs (68 atoms): 200 to 610 s each on 16 vCPUs (AMD EPYC, Intel Xeon)."]}